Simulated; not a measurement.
{"title": "On GaF₃(01-12) at its fivefold site, one Ga atom takes 1 dmae in exchange for the surface's halide", "sort": "ligand exchange", "process": "A model of a step in thermal atomic layer etching. Materials and reagents are varied systematically, so this pair needn't be a known or workable etch.", "surface": "GaF₃(01-12) at its fivefold site. The reacting atom is one of the top Ga atoms, chosen for its low coordination. It starts with 5 F as neighbours, of which no F is terminal.", "notation": "Each energy is that of its equation's right side less the left, so it's negative where energy is released. What isn't in square brackets is a gas. dmae is 2-dimethylaminoethoxide.", "series": [{"series": "On fluorides and fluorinated surfaces, a metal atom takes 1 dmae in exchange for the surface's halide", "what_changes": "the surface", "here": "GaF₃(01-12) at its fivefold site"}, {"series": "On GaF₃(01-12) at its fivefold site, one Ga atom takes 1 of an anionic ligand in exchange for the surface's halide", "what_changes": "the ligand", "here": "dmae"}, {"series": "On GaF₃(01-12) at its fivefold site, one Ga atom takes one dmae after another", "what_changes": "their number", "here": 1}], "method": {"slab": "The slab was cut from the crystal, at r²SCAN+rVV10's lattice, as a stoichiometric and nonpolar one whose ending the learned potential PET-MAD chose. Both its sides were relaxed in r²SCAN+rVV10 before its lowest atoms were held. For this record DFT relaxed all but the 56 held atoms of the slab's 192 (Ga₄₈F₁₄₄), in a periodic cell of 14.21 by 14.21 Å at 86° (2.01 nm²) that is 30 Å high.", "dft": "Plane-wave PAW DFT in our DFT code, with a cutoff of 570 eV (around which the plane waves fade out), the Γ point alone, Gaussian smearing of 0.02 eV and a dipole correction. Each gas is one molecule in a box, at the same cutoff. Structures were converged on r²SCAN+rVV10's own forces, to 0.03 eV/Å unless a doubt says otherwise, by our optimiser, in which a learned potential only chooses the next point. Each energy is then a single point with a search for lower electronic states, magnetic ones included. The values in HSE06-D3(BJ), rev-vdW-DF2, RPBE and ωB97M-V are such single points on r²SCAN+rVV10's structures, and not those methods' own minima or saddles. RPBE has no dispersion term, so can put a state that dispersion binds, as it does a large adsorbed molecule, far too high.", "search": "Each changed surface was searched with the potential PET-MAD-S 1.6, learned from r²SCAN without spin, with D3(BJ) added, in 192 to 480 relaxations from random starts, short hot dynamics, ligands placed anew and hops of anions. Only forms in which every ligand is whole and bonded to the reacting atom, and no other metal atom has moved by over 1.6 Å, were counted. Those counts include a deeper search, from new starts and with more moves of anions, for the surface without its Ga atom and 3 F. The vacancy was also searched without the limit on moves. More starts were then made from these states' forms and their relatives' (with other ligands, or more or fewer, on this slab or a like one), and most were first relaxed and ranked with a second learned potential. Such a start led DFT to the given form of [the surface with 1 dmae on its Ga atom and 1 F fewer] and [the surface without its Ga atom and 3 F, with its other metal atoms free to change sites]. This record's counts and times leave out that ranking, and the starts that weren't kept. Molecules' shapes and spins were searched with the learned potential OrbMol-v2. DFT relaxed the lowest one or few of each, and its own lowest is given. A lower form may exist.", "crystal": "The bulk crystal is GaF₃ in the space group R-3c, relaxed in r²SCAN+rVV10, with a 5×5×5 mesh of k-points."}, "known_errors": ["This sort missed our check against the temperatures at which chlorosilanes and TiCl₄ begin to etch fluoride powders, which tests only an order. Over 17 cases, the energy of an atom's whole removal from one flat face in r²SCAN+rVV10 put 28 of 38 like pairs (74%) in the measured order, where the mark was 75% and chance gives 50%. Those cases rest on seven slabs, and no other ligand or sort of surface was tested.", "A search with twice the effort and another seed led DFT to a form of one of the changed surfaces over 0.1 eV lower in 11 of 46 repeated cases (by up to 1.33 eV). Those repeats were made without any deeper search. On halides, slabs with 1.5 to 2.1 times the atoms changed 12 cases' energies by 0.076 eV on average (2.1% of their mean size), and by at most 0.22. VASP, on the same structures and where it found the same total moments, changed 26 cases' energies by 0.035 eV on average (1.3% of their mean size), and by at most 0.18. A finer k-mesh changed 24 cases' energies by 0.007 eV on average (0.2% of their mean size), and by at most 0.08.", "With two or more ligands on the atom, one search alone can miss a far lower form. ", "Molecules and crystals passed our check of the changes between like cases, against measured or tabulated enthalpies, which include the vibrations that these energies lack. r²SCAN+rVV10's mean errors, with their shares of the enthalpies' mean size, were 0.17 eV (5%) for 19 sublimations of halides, 0.10 eV (9%) for 13 gaseous dimers and adducts, 0.31 eV (33%) for 9 gas reactions that each exchange two to four F for Cl (half of it from InF₃ alone) and 0.33 eV (35%) for 4 reactions that form gaseous acetylacetonates. In the first two groups its values mostly lie above the enthalpies. On r²SCAN+rVV10's structures the four shares were 4, 8, 50 and 52% in HSE06-D3(BJ); 11, 10, 39 and 46% in rev-vdW-DF2; 43, 42, 41 and 53% in RPBE; 4, 5, 35 and 24% in ωB97M-V.", "Energies are electronic ones, extrapolated to no smearing, with no zero-point, thermal or entropy terms and no spin–orbit coupling. They hold for this slab and coverage, and the slab's size wasn't varied for this case.", "These are differences between minima. No barrier was calculated, nor any decomposition of the ligands, and each gas is the one written molecule, though some would condense or form larger ones."], "values": [{"quantity": "energy to take up the last ligand from its acid", "definition": "[the starting surface] + Hdmae → [the surface with 1 dmae on its Ga atom and 1 F fewer] + HF", "eV": {"r²SCAN+rVV10": -1.85, "HSE06-D3(BJ)": -1.71, "rev-vdW-DF2": -1.68, "RPBE": -0.42, "ωB97M-V": -1.91}, "agreement": "The 4 methods with dispersion agree on the sign, and span 0.23 eV, or 12% of r²SCAN+rVV10's value. RPBE, without dispersion, has the same sign as r²SCAN+rVV10."}, {"quantity": "energy for the atom to leave with its ligands", "definition": "[the surface with 1 dmae on its Ga atom and 1 F fewer] → [the surface without its Ga atom and 3 F] + GaF₂(dmae)", "eV": {"r²SCAN+rVV10": 5.51, "HSE06-D3(BJ)": 4.92, "rev-vdW-DF2": 4.46, "RPBE": 2.07, "ωB97M-V": 5.39}, "agreement": "The 4 methods with dispersion agree on the sign, and span 1.05 eV, or 19% of r²SCAN+rVV10's value. RPBE, without dispersion, has the same sign as r²SCAN+rVV10."}, {"quantity": "energy for the atom to leave as its plain halide", "definition": "[the starting surface] → [the surface without its Ga atom and 3 F] + GaF₃", "eV": {"r²SCAN+rVV10": 4.76, "HSE06-D3(BJ)": 4.23, "rev-vdW-DF2": 3.73, "RPBE": 2.28, "ωB97M-V": 4.55}, "agreement": "The 4 methods with dispersion agree on the sign, and span 1.03 eV, or 22% of r²SCAN+rVV10's value. RPBE, without dispersion, has the same sign as r²SCAN+rVV10."}, {"quantity": "energy of the whole removal from this site", "definition": "[the starting surface] + Hdmae → [the surface without its Ga atom and 3 F] + GaF₂(dmae) + HF", "eV": {"r²SCAN+rVV10": 3.66, "HSE06-D3(BJ)": 3.21, "rev-vdW-DF2": 2.78, "RPBE": 1.64, "ωB97M-V": 3.48}, "agreement": "The 4 methods with dispersion agree on the sign, and span 0.88 eV, or 24% of r²SCAN+rVV10's value. RPBE, without dispersion, has the same sign as r²SCAN+rVV10."}, {"quantity": "energy of the vacancy's healing", "definition": "[the surface without its Ga atom and 3 F] → [the surface without its Ga atom and 3 F, with its other metal atoms free to change sites]", "eV": {"r²SCAN+rVV10": -1.06, "HSE06-D3(BJ)": -1.05, "rev-vdW-DF2": -1.06, "RPBE": -1.36, "ωB97M-V": -1.1}, "agreement": "The 4 methods with dispersion agree on the sign, and span 0.05 eV, or 5% of r²SCAN+rVV10's value. RPBE, without dispersion, has the same sign as r²SCAN+rVV10."}, {"quantity": "energy of the whole removal from the bulk crystal", "definition": "[one Ga atom's share of the bulk crystal] + Hdmae → GaF₂(dmae) + HF", "eV": {"r²SCAN+rVV10": 1.83, "HSE06-D3(BJ)": 1.51, "rev-vdW-DF2": 1.26, "RPBE": 0.5, "ωB97M-V": 1.69}, "agreement": "The 4 methods with dispersion agree on the sign, and span 0.57 eV, or 31% of r²SCAN+rVV10's value. RPBE, without dispersion, has the same sign as r²SCAN+rVV10."}], "notes": ["With 1 dmae, 1 of the surface's own F has gone to a new site, and that state's energy includes this, on which the methods can differ much.", "The energies of leaving and removal are to the vacancy at the atom's own site. Adding the energy of healing gives them once its neighbours have moved."], "states": {"about": "All of these are r²SCAN+rVV10's, unless a key names another method. An atom's number is its place in the cell, and a bonded neighbour is any atom within about 1.3 times the sum of the covalent radii. A slab's gap and edges are those of the whole thin slab at its k-points, surface states and underside included, so they aren't the material's own. Where a molecule has no bound empty level, its LUMO is a state of its box. The dipole is the whole cell's, and is positive where its positive end is on top. Numbers differ from state to state. Positions are those of the reacting atom, its ligands and their bonded neighbours, or of the atoms around a vacancy, with the vacuum along +z.", "each": [{"state": "the starting surface", "formula": "Ga₄₈F₁₄₄", "bonded_neighbours_Å": {"Ga44": "F173 1.83, F96 1.84, F172 1.84, F171 1.85, F175 1.85"}, "bonds_that_tie_it_to_the_surface_Å": {"Ga44": [1.83, 1.84, 1.84, 1.85, 1.85]}, "bader_charges_e": {"Ga44": 2.23}, "gap_eV": {"r²SCAN+rVV10": 4.49, "HSE06-D3(BJ)": 6.03}, "band_edges_from_the_vacuum_eV": {"r²SCAN+rVV10": {"highest_filled": -10.25, "lowest_empty": -5.76}, "HSE06-D3(BJ)": {"highest_filled": -11.43, "lowest_empty": -5.4}}, "dipole_e_Å": 0.0, "positions_Å": "Ga44 1.17 7.77 14.68; F96 -0.48 7.32 15.37; F171 2.97 8.10 14.45; F172 1.01 9.45 15.44; F173 0.60 8.18 12.99; F175 1.55 5.98 14.48"}, {"state": "the surface with 1 dmae on its Ga atom and 1 F fewer", "formula": "Ga₄₈C₄H₁₀NOF₁₄₃", "other_starts_relaxed_by_dft_lie_higher_by_eV": [0.31, 0.34, 0.35, 0.52], "bonded_neighbours_Å": {"Ga44": "F172 1.82, F174 1.83, F171 1.88, F96 1.88, O192 1.86"}, "bonds_that_tie_it_to_the_surface_Å": {"Ga44": [1.82, 1.83, 1.88, 1.88]}, "ligands'_bonds_to_metal_atoms_Å": ["dmae: O192–Ga44 1.86, O192–Ga48 1.96, N195–Ga48 2.08"], "rise_from_its_starting_place_Å": -0.08, "bader_charges_e": {"Ga44": 2.18, "O192": -1.2, "N195": -1.1, "sum over the ligands": -0.36}, "gap_eV": {"r²SCAN+rVV10": 4.16, "HSE06-D3(BJ)": 5.48}, "band_edges_from_the_vacuum_eV": {"r²SCAN+rVV10": {"highest_filled": -8.78, "lowest_empty": -4.61}, "HSE06-D3(BJ)": {"highest_filled": -9.72, "lowest_empty": -4.24}}, "dipole_e_Å": 1.3, "positions_Å": "Ga44 1.22 7.78 14.60; Ga48 1.48 11.20 15.23; F96 -0.47 7.27 15.24; F171 3.03 8.13 14.27; F172 0.57 8.20 12.95; F174 1.62 6.00 14.43; O192 1.13 9.32 15.64; C193 1.17 9.05 17.06; C194 0.54 10.23 17.73; N195 1.18 11.49 17.27; C196 0.27 12.61 17.66; C197 2.48 11.70 17.97; H198 0.59 8.15 17.27; H199 2.22 8.89 17.35; H200 0.62 10.16 18.82; H201 -0.52 10.26 17.46; H202 0.06 12.51 18.73; H203 -0.67 12.55 17.11; H204 0.76 13.56 17.47; H205 2.95 12.60 17.58; H206 2.28 11.82 19.03; H207 3.12 10.83 17.82"}, {"state": "Hdmae", "formula": "C₄H₁₁NO", "bonded_neighbours_Å": {"H1": "O2 0.97"}, "bader_charges_e": {"H1": 0.57, "O2": -1.14, "N5": -1.05}}, {"state": "HF", "formula": "HF", "bonded_neighbours_Å": {"H1": "F2 0.92"}, "bader_charges_e": {"H1": 0.72, "F2": -0.72}}, {"state": "the surface without its Ga atom and 3 F", "formula": "Ga₄₇F₁₄₁", "other_starts_relaxed_by_dft_lie_higher_by_eV": [0.08, 0.1, 0.12, 0.19], "bonded_neighbours_Å": {"F170": "Ga40 1.77", "F172": "Ga44 1.72", "F95": "Ga15 1.73", "Ga47": "F180 1.72, F158 1.84, F173 1.89, F166 1.92, F76 1.93", "Ga44": "F172 1.72, F168 1.85, F169 1.89, F98 1.91, F171 1.92", "Ga45": "F179 1.72, F140 1.83, F127 1.86, F148 1.94, F167 1.97", "Ga31": "F174 1.86, F138 1.87, F141 1.90, F139 1.91, F137 1.92, F140 1.94"}, "gap_eV": {"r²SCAN+rVV10": 4.33, "HSE06-D3(BJ)": 5.87}, "dipole_e_Å": 0.64, "positions_Å": "Ga31 8.52 7.81 14.83; Ga44 1.09 4.17 14.93; Ga45 5.00 7.67 15.12; Ga47 1.45 11.27 14.92; F95 12.64 7.85 16.36; F170 0.66 8.26 12.97; F172 1.39 5.84 15.25"}, {"state": "GaF₂(dmae)", "formula": "GaC₄H₁₀NOF₂", "bonded_neighbours_Å": {"Ga1": "F2 1.76, F3 1.76, O4 1.81, N7 2.05"}, "bader_charges_e": {"Ga1": 1.99, "F2": -0.75, "F3": -0.75, "O4": -1.18, "N7": -1.11}, "homo_lumo_gap_eV": {"r²SCAN+rVV10": 5.75, "HSE06-D3(BJ)": 6.57}, "positions_Å": "Ga1 7.43 9.50 9.11; F2 6.36 9.09 10.45; F3 8.47 10.86 9.47; O4 6.82 9.25 7.43; C5 7.54 8.24 6.78; C6 8.04 7.19 7.78; N7 8.69 7.89 8.93; C8 10.05 8.35 8.58; C9 8.73 7.04 10.13; H10 6.89 7.73 6.06; H11 8.38 8.65 6.21; H12 7.18 6.65 8.19; H13 8.73 6.48 7.33; H14 10.00 8.99 7.69; H15 10.45 8.94 9.40; H16 10.70 7.49 8.38; H17 7.71 6.77 10.42; H18 9.31 6.13 9.93; H19 9.19 7.59 10.94"}, {"state": "GaF₃", "formula": "GaF₃", "bonded_neighbours_Å": {"Ga1": "F4 1.72, F2 1.72, F3 1.72"}, "bader_charges_e": {"Ga1": 2.07, "F4": -0.69}}, {"state": "the surface without its Ga atom and 3 F, with its other metal atoms free to change sites", "formula": "Ga₄₇F₁₄₁", "other_starts_relaxed_by_dft_lie_higher_by_eV": [0.74, 0.94, 0.95, 1.15, 1.26], "bonded_neighbours_Å": {"F172": "Ga45 1.95, Ga44 1.96", "Ga45": "F95 1.85, F170 1.86, F169 1.90, F172 1.95, F97 1.98, F96 1.99", "F169": "Ga45 1.90, Ga47 1.97", "F170": "Ga45 1.86, Ga40 1.89", "F95": "Ga45 1.85, Ga15 1.92", "Ga15": "F174 1.71, F179 1.89, F99 1.90, F177 1.91, F95 1.92", "Ga31": "F139 1.72, F138 1.84, F137 1.90, F166 1.91, F127 2.01", "Ga16": "F102 1.85, F101 1.87, F100 1.89, F177 1.90, F99 1.91, F98 1.93"}, "gap_eV": {"r²SCAN+rVV10": 4.44, "HSE06-D3(BJ)": 5.98}, "dipole_e_Å": 0.3}]}, "run_times": ["r²SCAN+rVV10 relaxation in our DFT code, with the learned potential PET-MAD choosing the steps, 17 runs (188 to 207 atoms): 59 to 478 s each on 16 vCPUs (AMD EPYC, AMD EPYC 9755, Intel Xeon).", "r²SCAN+rVV10 single point in our DFT code, with a search for lower electronic states, 17 runs (188 to 207 atoms): 98 to 386 s each on 16 vCPUs (AMD EPYC, AMD EPYC 9755, Intel Xeon, Intel Xeon 6975P-C).", "search for low forms with the learned potential PET-MAD and D3(BJ), 5 runs (188 to 207 atoms): 2,524 to 4,759 s each on 16 vCPUs (AMD EPYC, Intel Xeon).", "search for low forms with the learned potential PET-MAD and D3(BJ) (192 atoms): 2,441 s on 32 vCPUs (Intel Xeon).", "rev-vdW-DF2 single point in our DFT code, with a search for lower electronic states, 4 runs (188 to 207 atoms): 71 to 255 s each on 16 vCPUs (AMD EPYC, AMD EPYC 9755).", "RPBE single point in our DFT code, with a search for lower electronic states, 4 runs (188 to 207 atoms): 50 to 233 s each on 16 vCPUs (AMD EPYC, AMD EPYC 9755).", "HSE06-D3(BJ) single point in our DFT code, with a search for lower electronic states, 2 runs (188 to 192 atoms): 20 to 21 s each on one H200.", "ωB97M-V single point in our DFT code, with a search for lower electronic states (192 atoms): 58 s on one H200.", "HSE06-D3(BJ) single point in our DFT code, with a search for lower electronic states, 2 runs (188 to 207 atoms): 21 to 31 s each on one H100.", "ωB97M-V single point in our DFT code, with a search for lower electronic states, 3 runs (188 to 207 atoms): 59 to 76 s each on one H100.", "search for a molecule's low forms with the learned potential OrbMol-v2, 4 runs (2 to 19 atoms): 16 to 43 s each on 8 vCPUs (AMD EPYC, Intel Xeon).", "r²SCAN+rVV10 relaxation of a molecule in our DFT code, with the learned potential OrbMol-v2 choosing the steps, 4 runs (2 to 19 atoms): 12 to 83 s each on 16 vCPUs (AMD EPYC, Intel Xeon).", "r²SCAN+rVV10 single point of a molecule in our DFT code, with a search for lower electronic states, 3 runs (2 to 17 atoms): 29 to 51 s each on 8 vCPUs (AMD EPYC).", "rev-vdW-DF2 single point of a molecule in our DFT code, with a search for lower electronic states, 3 runs (2 to 17 atoms): 18 to 31 s each on 8 vCPUs (AMD EPYC).", "RPBE single point of a molecule in our DFT code, with a search for lower electronic states, 3 runs (2 to 17 atoms): 9 to 18 s each on 8 vCPUs (AMD EPYC).", "HSE06-D3(BJ) single point of a molecule in our DFT code, with a search for lower electronic states (17 atoms): 17 s on one H200.", "ωB97M-V single point of a molecule in our DFT code, with a search for lower electronic states (17 atoms): 19 s on one H200.", "HSE06-D3(BJ) single point of a molecule in our DFT code, with a search for lower electronic states, 2 runs (2 to 4 atoms): 19 to 23 s each on 8 vCPUs (AMD EPYC).", "ωB97M-V single point of a molecule in our DFT code, with a search for lower electronic states, 2 runs (2 to 4 atoms): 61 to 66 s each on 8 vCPUs (AMD EPYC).", "r²SCAN+rVV10 single point of a molecule in our DFT code, with a search for lower electronic states (19 atoms): 122 s on 16 vCPUs (Intel Xeon).", "rev-vdW-DF2 single point of a molecule in our DFT code, with a search for lower electronic states (19 atoms): 76 s on 16 vCPUs (Intel Xeon).", "RPBE single point of a molecule in our DFT code, with a search for lower electronic states (19 atoms): 28 s on 16 vCPUs (Intel Xeon).", "HSE06-D3(BJ) single point of a molecule in our DFT code, with a search for lower electronic states (19 atoms): 15 s on one H100.", "ωB97M-V single point of a molecule in our DFT code, with a search for lower electronic states (19 atoms): 19 s on one H100.", "r²SCAN+rVV10 single point of the bulk crystal in our DFT code, with a search for lower electronic states (8 atoms): 5 s on 16 vCPUs (AMD EPYC).", "rev-vdW-DF2 single point of the bulk crystal in our DFT code, with a search for lower electronic states (8 atoms): 5 s on 16 vCPUs (AMD EPYC).", "RPBE single point of the bulk crystal in our DFT code, with a search for lower electronic states (8 atoms): 4 s on 16 vCPUs (AMD EPYC).", "HSE06-D3(BJ) single point of the bulk crystal in our DFT code, with a search for lower electronic states (8 atoms): 56 s on 16 vCPUs (AMD EPYC).", "ωB97M-V single point of the bulk crystal in our DFT code, with a search for lower electronic states (8 atoms): 18 s on one H200."]}